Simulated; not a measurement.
{"formula": "RbZnSbTe3", "space_group": "Cmcm", "property": "relaxed structure and formation energy", "method": {"name": "r²SCAN+rVV10", "program": "our DFT code"}, "notes": ["A learned potential took the relaxation's first steps, and DFT finished it. No distortion of lower symmetry was looked for, except any that an order of spins or orbitals brings, so the crystal may be unstable against one.", "The values with spin–orbit coupling rest on a further run, with no atom moved. All the others leave it out. In our tests on six compounds, our DFT code and VASP differed by 0.01 eV per atom on average in the coupling's effect on the formation energy.", "The hull is built from a list of measured and predicted phases of these elements, in the same method. Most of those were relaxed by a learned potential and then loosely by DFT, which in a few left the potential's cell as it was.", "A label such as Te1 counts that element's sites, in the structure's order.", "The formation energy is relative to bcc Rb, hcp Zn, rhombohedral Sb and trigonal Te.", "Our list of phases has no other structure of this formula, so none was compared."], "caution": "Some of these results are doubtful; see the notes after them.", "values": {"formation_energy_eV_per_atom": -0.596, "energy_above_hull_meV_per_atom": 0, "cohesive_energy_eV_per_atom": 2.73, "band_gap_eV": 0.0, "states_at_fermi_level_per_eV_per_atom": 0.03, "unenhanced_sommerfeld_coefficient_mJ_per_K2_per_mol_of_atoms": 0.07, "density_g_per_cm3": 5.44, "volume_Å3_per_atom": 33.37, "magnetic_order": "none", "formation_energy_with_spin_orbit_eV_per_atom": -0.586, "band_gap_with_spin_orbit_eV": 0.0, "states_at_fermi_level_with_spin_orbit_per_eV_per_atom": 0.03, "dimensions_of_bonding": 3, "is_polar": false, "nearest_neighbours_Å": {"Zn–Te": 2.64, "Sb–Te": 3.03, "Rb–Te": 3.68}, "neighbours": {"Rb": "8 Te (2 at 3.68, 4 at 3.74 and 2 at 3.92 Å)", "Zn": "4 Te (2 at 2.64 and 2 at 2.73 Å) [ZnTe₄ tetrahedron, angles 107 to 120°]", "Sb": "6 Te (2 at 3.03 and 4 at 3.07 Å) [SbTe₆ octahedron]", "Te1": "2 Zn at 2.73 Å (107° apart), 2 Sb at 3.03 Å and 2 Rb at 3.68 Å", "Te2": "1 Zn at 2.64 Å, 2 Sb at 3.07 Å and 3 Rb (2 at 3.74 and 1 at 3.92 Å)"}, "shortest_distances_of_other_pairs_Å": {"Zn–Sb": 3.71, "Rb–Zn": 3.97}, "lowest_mixture_of_other_formulas": [{"formula": "RbSbTe2", "space_group": "R-3m", "share_of_atoms": 0.667, "formation_energy_eV_per_atom": -0.606, "structure_is_by_analogy": true}, {"formula": "ZnTe", "space_group": "F-43m", "share_of_atoms": 0.333, "formation_energy_eV_per_atom": -0.534, "structure_is_from": "the Materials Project"}], "energy_above_that_mixture_meV_per_atom": -14}, "structure": {"cell": {"a": 4.389, "b": 15.747, "c": 11.586}, "sites": [["Rb", "4c", 0, 0.2571, 0.25], ["Zn", "4c", 0, 0.5473, 0.25], ["Sb", "4a", 0, 0, 0], ["Te", "4c", 0, 0.9444, 0.25], ["Te", "8f", 0, 0.3688, 0.5524]], "relaxed_in": "r²SCAN+rVV10", "before_relaxation": {"source": "a calculated one, made by putting other elements into a structure from the Materials Project or the Crystallography Open Database and relaxing it with the learned potential PET-OMat", "space_group": "Cmcm", "cell": {"a": 4.448, "b": 16.333, "c": 11.859}, "sites": [["Rb", "4c", 0, 0.2559, 0.25], ["Zn", "4c", 0, 0.5417, 0.25], ["Sb", "4a", 0, 0, 0], ["Te", "4c", 0, 0.9428, 0.25], ["Te", "8f", 0, 0.3748, 0.5558]]}}, "notes_on_the_results": {"notes": ["The states at the Fermi level are averaged over about 0.1 eV. Its bands overlap so little that this average may be what gives it most of them, so they and the Sommerfeld coefficient are only rough.", "Through its 4 Te, Zn shares edges with 4 Sb, and corners with 2 Zn (Zn–Te–Zn 107°). Through its 6 Te, Sb shares edges with 4 Zn and 2 Sb, and corners with 2 Sb (Sb–Te–Sb 146°). That count leaves out Rb.", "The relaxed crystal is itself among the listed phases, one built by analogy with a form of CsZnSbTe₃.", "No lower state came from starting with parallel spins.", "It has no gap, as the valence and conduction bands overlap, by at least 0.08 eV.", "With spin–orbit coupling it has no gap, as the valence and conduction bands overlap by at least 0.13 eV. Without it there is none, as they overlap by at least 0.08 eV. The two overlaps come from different k-points, so a change in them needn't all be the coupling's.", "Its bands, in r²SCAN+rVV10, touch or overlap only slightly, and that functional can close a real gap."], "on_the_method": {"known_error": "On compounds with a large volume per atom in our tests, it missed measured formation enthalpies by 0.06 eV per atom and volumes by 1.7% on average. Its competing phases and elements may have used any of our builds. Put on one zero, their energies agreed within 0.13 meV per atom in nine of ten, but about one magnetic run in fifty ended in another state."}}, "run_times": {"relaxation_and_ground_state": ["The learned potential PET-MAD, first guess at the structure, which DFT may not use (12 atoms): 14 s on 4 vCPUs (Intel Xeon).", "Our DFT code, r²SCAN+rVV10 single point, 2 runs (12 atoms): 20 s (96 k-points, light settings) and 28 s (24 k-points, spin-polarised) on 4 vCPUs (Intel Xeon).", "Our DFT code, r²SCAN+rVV10 single point, 3 runs (12 atoms): from 16 s to 20 s (both of those: 96 k-points, spin-polarised, light settings) on 16 vCPUs (Intel Xeon), summing to 56 s.", "Our DFT code, r²SCAN+rVV10 relaxation (12 atoms, 120 k-points, 6 steps): 21 s on 16 vCPUs (Intel Xeon).", "Our DFT code, r²SCAN+rVV10 single point with band energies, 4 runs (12 atoms, 120 k-points): from 5 s (bands at 7 k-points) to 62 s (bands at 357 k-points) on 16 vCPUs, summing to 1.9 min.", "Our DFT code, r²SCAN+rVV10 single point with density of states (12 atoms, 81 k-points, 648-point k-mesh for the density of states): 17 s on 16 vCPUs (Intel Xeon).", "Our DFT code, r²SCAN+rVV10+SOC single point with density of states (12 atoms, 81 k-points, 648-point k-mesh for the density of states): 81 s on 16 vCPUs (Intel Xeon).", "Our DFT code, r²SCAN+rVV10+SOC single point with band energies (12 atoms, 81 k-points, bands at 13 k-points): 39 s on 16 vCPUs (Intel Xeon).", "Together these used 92 vCPU-minutes."]}}